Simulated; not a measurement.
{"formula": "HfZr3C4", "space_group": "Pm-3m", "property": "Raman spectrum", "method": {"name": "harmonic modes at Γ, from force constants by perturbation theory in r²SCAN", "program": "The DFT code, with our own scripts for the modes and their symmetries", "known_error": "In our tests on 8 metals, half of 23 measured Raman lines were met within 2.1%, but three were 13 to 15% off."}, "notes": ["The k-points can move a metal's low modes far: in our tests a denser mesh raised one by half in one metal, and made a large imaginary one real in another.", "The values leave out spin–orbit coupling."], "structure": {"cell": {"a": 4.694}, "sites": [["Hf", "1a", 0, 0, 0], ["Zr", "3c", 0, 0.5, 0.5], ["C", "1b", 0.5, 0.5, 0.5], ["C", "3d", 0.5, 0, 0]], "relaxed_in": "r²SCAN", "starting_structure": "a calculated one from the Alexandria database"}, "values": {"lines_allowed_by_symmetry": 0, "strongest_line_cm-1": null, "strongest_line_percent_of_area": null, "strongest_line_efficiency_1e-9_per_cm_per_sr": 0, "total_efficiency_1e-9_per_cm_per_sr": 0, "lines": [], "optical_modes_by_where_symmetry_allows_them": {"infrared": "5T1u", "neither Raman nor infrared": "2T2u"}}, "ground_state": {"method": "r²SCAN", "program": "dft", "energy_above_hull_meV_per_atom": 4, "magnetic_order": "none"}, "notes_on_the_results": {"notes": ["There is no first-order Raman line. Weaker scattering by pairs of phonons isn't calculated.", "A separate calculation of its harmonic spectrum, by frozen waves, found no imaginary mode at its own wavevectors."]}, "run_times": {"this_property": ["r²SCAN DFPT Γ-point phonons with their ground state (8 atoms, 864 k-points): 2.6 min on 16 vCPUs (AMD EPYC)."]}}